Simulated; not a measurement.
{"formula": "Ba2MnGaS5", "space_group": "Cmc2_1", "property": "Bader charges", "method": {"name": "r²SCAN+rVV10, with Bader's analysis of the density", "program": "our DFT code", "known_error": "In our tests on over 100 crystals, our DFT code's and VASP's mean charges of an element differed by 0.01 e in the median, and by about 0.3 e at most, in perchlorates, where our DFT code's match a calculation with all the electrons."}, "notes": ["Sites are numbered by element in the order of the structure's list, and are given only where an element's atoms differ by 0.05 e or more.", "A Bader charge is not an oxidation state: in a salt it's usually smaller, and in an alloy it also counts how the atoms share the space.", "Our own script averages the atoms' charges, and gives any maximum of the density on a bond between two like atoms of a non-metal or metalloid to those atoms.", "The remaining notes are on the crystal's structure and ground state.", "r²SCAN+rVV10 can choose the wrong magnetic order, or give one to a crystal that really has none."], "caution": "The crystal's structure or ground state is in some doubt; see the notes after the results.", "values": {"mean_charges_e": {"Ba": 1.48, "Mn": 1.35, "Ga": 1.29, "S": -1.12}, "charges_of_unlike_sites_e": {"S1": -0.97, "S2": -1.15, "S3": -1.16, "S4": -1.14, "S5": -1.17}, "mean_basin_volumes_Å3": {"Ba": 25.5, "Mn": 10.9, "Ga": 12.8, "S": 28.9}}, "structure": {"cell": {"a": 3.966, "b": 17.611, "c": 12.545}, "sites": [["Ba", "4a", 0, 0.1197, 0], ["Ba", "4a", 0, 0.138, 0.3769], ["Mn", "4a", 0, 0.2092, 0.663], ["Ga", "4a", 0, 0.4319, 0.2528], ["S", "4a", 0, 0.0663, 0.6488], ["S", "4a", 0, 0.2913, 0.0445], ["S", "4a", 0, 0.3105, 0.313], ["S", "4a", 0, 0.3389, 0.6836], ["S", "4a", 0, 0.497, 0.8986]], "relaxed_in": "r²SCAN+rVV10", "starting_structure": "a calculated one from the Alexandria database"}, "ground_state": {"method": "r²SCAN+rVV10", "program": "our DFT code", "energy_above_hull_meV_per_atom": 78, "magnetic_order": "antiferromagnetic"}, "notes_on_the_results": {"notes": ["The remaining notes are on the crystal's structure and ground state.", "Calculated moments can open a gap as narrow as this crystal's in one that is really a metal, as r²SCAN's do in TaSe₂, though a real gap may also be wider."]}, "run_times": {"this_property": ["Our DFT code, r²SCAN+rVV10 single point with Bader charges (18 atoms, 120 k-points, spin-polarised): 79 s on 16 vCPUs (AMD EPYC)."]}}